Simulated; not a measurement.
{"formula": "C8H12ClN3O3S", "space_group": "P2_1", "property": "Bader charges", "method": {"name": "r²SCAN+rVV10, with Bader's analysis of the density", "program": "our DFT code", "known_error": "In our tests on over 100 crystals, our DFT code's and VASP's mean charges of an element differed by 0.01 e in the median, and by about 0.3 e at most, in perchlorates, where our DFT code's match a calculation with all the electrons."}, "notes": ["Sites are numbered by element in the order of the structure's list, and are given only where an element's atoms differ by 0.05 e or more.", "A Bader charge is not an oxidation state: in a salt it's usually smaller, and in an alloy it also counts how the atoms share the space.", "Our own script averages the atoms' charges, and gives any maximum of the density on a bond between two like atoms of a non-metal or metalloid to those atoms.", "The remaining notes are on the crystal's structure and ground state.", "In a crystal of molecules, the gap in r²SCAN+rVV10 was typically 35 to 45% narrower than by G₀W₀ in our tests."], "structure": {"cell": {"a": 5.541, "b": 11.852, "c": 8.276, "beta": 104.9}, "sites": [["C", "2a", 0.0057, 0, 0.1706], ["C", "2a", 0.0379, 0.7652, 0.1457], ["C", "2a", 0.0866, 0.5149, 0.4758], ["C", "2a", 0.1119, 0.314, 0.7681], ["C", "2a", 0.1787, 0.8365, 0.0675], ["C", "2a", 0.2659, 0.4827, 0.6425], ["C", "2a", 0.386, 0.3695, 0.441], ["C", "2a", 0.4766, 0.25, 0.4316], ["H", "2a", 0.0486, 0.6747, 0.134], ["H", "2a", 0.0931, 0.0447, 0.5114], ["H", "2a", 0.1717, 0.5793, 0.4137], ["H", "2a", 0.231, 0.265, 0.71], ["H", "2a", 0.2427, 0.0016, 0.0139], ["H", "2a", 0.2692, 0.1839, 0.2254], ["H", "2a", 0.3581, 0.5565, 0.7103], ["H", "2a", 0.322, 0.7489, 0.5119], ["H", "2a", 0.3693, 0.7152, 0.9816], ["H", "2a", 0.387, 0.1921, 0.5021], ["H", "2a", 0.4234, 0.8538, 0.9243], ["H", "2a", 0.4771, 0.426, 0.37], ["O", "2a", 0.0012, 0.1027, 0.1896], ["O", "2a", 0.4439, 0.4072, 0.6126], ["O", "2a", 0.4356, 0.2176, 0.2623], ["N", "2a", 0.1264, 0.4278, 0.7531], ["N", "2a", 0.1441, 0.9497, 0.0761], ["N", "2a", 0.338, 0.7996, 0.9871], ["S", "2a", 0.0516, 0.3856, 0.3575], ["Cl", "2a", 0.4758, 0.0536, 0.8685]], "relaxed_in": "r²SCAN+rVV10", "starting_structure": "a measured one from the Crystallography Open Database"}, "values": {"mean_charges_e": {"C": 0.67, "H": 0.24, "O": -1.18, "N": -1.32, "S": 0.03, "Cl": -0.78}, "charges_of_unlike_sites_e": {"C1": 2.0, "C2": 0.08, "C3": -0.1, "C4": 0.43, "C5": 1.18, "C6": 0.85, "C7": 0.36, "C8": 0.56, "H1": 0.13, "H2": 0.08, "H3": 0.07, "H4": 0.15, "H5": 0.52, "H6": 0.63, "H7": 0.15, "H8": 0.04, "H9": 0.51, "H10": 0.02, "H11": 0.49, "H12": 0.1, "O1": -1.25, "O2": -1.11, "O3": -1.18, "N1": -1.3, "N2": -1.35, "N3": -1.3}, "mean_basin_volumes_Å3": {"C": 7.5, "H": 4.8, "O": 15.4, "N": 12.9, "S": 25.6, "Cl": 34.6}}, "ground_state": {"method": "r²SCAN+rVV10", "program": "our DFT code", "energy_above_hull_meV_per_atom": 204, "magnetic_order": "none"}, "run_times": {"this_property": ["Our DFT code, r²SCAN+rVV10 single point with Bader charges (56 atoms, 80 k-points): 33 s on 16 vCPUs (AMD EPYC)."]}}